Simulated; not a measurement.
{"formula": "NaSCN·2H2O", "space_group": "C2/c", "property": "band gap", "method": {"name": "HSE06, without phonons or spin–orbit coupling, but for the values that name the coupling", "program": "dft"}, "notes": ["Coordinates of k are in the reciprocal axes of the conventional cell."], "values": {"band_gap_eV": 5.3, "gap_type": "indirect", "valence_top_at": "zone-boundary point k = (0.5, 0.5, 0)", "conduction_bottom_at": "Γ", "least_direct_gap_eV": 5.37, "least_direct_gap_at": "Γ", "band_gap_with_spin_orbit_eV": 5.3}, "structure": {"cell": {"a": 11.972, "b": 13.67, "c": 6.222, "beta": 110.73}, "sites": [["Na", "4e", 0, 0.0661, 0.25], ["Na", "4e", 0, 0.8033, 0.25], ["C", "8f", 0.2252, 0.0727, 0.7051], ["O", "8f", 0.1154, 0.1875, 0.1507], ["O", "8f", 0.1361, 0.3303, 0.7426], ["N", "8f", 0.1224, 0.0657, 0.6701], ["H", "8f", 0.1164, 0.255, 0.2019], ["H", "8f", 0.1238, 0.3776, 0.8492], ["H", "8f", 0.1243, 0.3676, 0.6026], ["H", "8f", 0.1996, 0.1756, 0.1743], ["S", "8f", 0.1312, 0.4204, 0.2418]], "relaxed_in": "r²SCAN+rVV10", "starting_structure": "a measured one from the Crystallography Open Database"}, "ground_state": {"method": "r²SCAN+rVV10", "program": "dft", "energy_above_hull_meV_per_atom": 89, "band_gap_eV": 4.51, "magnetic_order": "none"}, "notes_on_the_results": {"notes": ["Spin–orbit coupling doesn't change the gap in r²SCAN on this structure, and so is taken not to change HSE06's."], "on_the_method": {"known_error": "In our tests on crystals other than halides to which it gave 4 to 6 eV, HSE06 missed 14 measured band gaps by 0.4 eV on average, nearly always too narrow, and 28 edges of absorption by as much, either way."}}, "run_times": {"this_property": ["HSE06 single point with band energies (40 atoms, 12 k-points, bands at 5 k-points): 36 s on 16 vCPUs (AMD EPYC).", "r²SCAN single point (40 atoms, 24 k-points): 14 s on 4 vCPUs (AMD EPYC).", "r²SCAN single point (40 atoms, 90 k-points): 12 s on 16 vCPUs (AMD EPYC).", "r²SCAN single point with band energies, 2 runs (40 atoms, 24 k-points): 8 s (bands at 27 k-points) and 16 s (bands at 71 k-points) on 16 vCPUs (AMD EPYC).", "r²SCAN+SOC single point with band energies (40 atoms, 24 k-points, with a search for the band edges over many further k-points): 21 s on 16 vCPUs (AMD EPYC).", "Together these used 26 vCPU-minutes.", "Of these, the runs added for a study of the band edges with spin–orbit coupling (methods run: r²SCAN, r²SCAN+SOC) used 16 vCPU-minutes.", "A calculation may also rest on runs that weren't added for it."]}}